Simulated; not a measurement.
{"formula": "Mg2Pd2Al", "space_group": "C2/c", "property": "optical response and colour of a metal", "method": {"name": "r²SCAN", "program": "dft", "known_error": "In our tests on 21 metals, its reflectance near 633 nm missed the measured one by 4 percentage points in the median, but by 19 to 28 in copper, TiN and AuAl₂, and in an earlier test by 38 in VN."}, "notes": ["The spectrum is that of independent particles, without local fields or spin–orbit coupling. The free electrons' damping isn't calculated, but taken as 0.1 eV. The transitions between bands are smeared by 0.1 eV, and their lifetimes, which would smooth peaks and dips, are left out.", "A reflectance is a flat surface's at normal incidence, and the colour is that of its mirror reflection in daylight. They and ε are means over polarisations. The film is free-standing and has that mean ε, and the sunlight is AM1.5G. The sphere is far smaller than the wavelength, and a value for a range is a mean over photon energy.", "The lowest plasmon is taken as the first energy at which ε₁ rises through zero with an ε₂ under 2, or under 5 if that zero is sharp. The strongest peak of energy loss can lie far higher. Over 8 eV ε₁ often grazes zero, so the plasmon can be many eV wide, and another zero could have counted. Its energy hasn't been tested against measurement."], "caution": "The crystal's structure or ground state is in some doubt; see the notes after the results.", "values": {"unscreened_plasma_energy_of_free_electrons_eV": 4.66, "least_unscreened_plasma_energy_over_polarisations_eV": 3.61, "polarisation_of_plasmon_and_onset": "in the direction in which the crystal conducts best", "lowest_plasmon_eV": 9.66, "interband_onset_eV": null, "reflectance_percent": {"450 nm": 60, "550 nm": 68, "633 nm": 70, "650 nm": 70}, "permittivity_at_633_nm": {"ε1": -12, "ε2": 17}, "interband_ε2": {"0.5 eV": 91, "0.75 eV": 71, "1 eV": 48, "1.25 eV": 28, "1.5 eV": 20, "2 eV": 16, "3 eV": 8.3, "5 eV": 4.3}, "plasmonic_quality_−ε1/ε2_at_633_nm": 0.71, "colour_CIELAB": {"L*": 86, "a*": 0, "b*": 7, "C*": 7}, "sunlight_absorbed_by_an_opaque_piece_percent": 30, "daylight_through_a_10_nm_film_percent": 30, "width_of_hyperbolic_range_eV": 0.0, "absorption_of_a_small_sphere_in_water_um2_per_um3": {"400 to 700 nm": 20, "700 to 1350 nm": 3.9}, "mean_interband_ε2_from_800_to_2500_nm": 49}, "structure": {"cell": {"a": 9.655, "b": 5.155, "c": 7.261, "beta": 105.26}, "sites": [["Mg", "8f", 0.1568, 0.1431, 0.152], ["Pd", "8f", 0.1263, 0.3584, 0.5007], ["Al", "4e", 0, 0.6636, 0.25]], "relaxed_in": "r²SCAN", "starting_structure": "a guess, made by putting other elements into another crystal's structure, and relaxing or resizing it with learned potentials"}, "ground_state": {"method": "r²SCAN", "program": "dft", "energy_above_hull_meV_per_atom": 95, "magnetic_order": "none"}, "notes_on_the_results": {"notes": ["The free electrons' plasma energy is 4.66 eV (6.1 at 3° from c, 3.9 along b and 3.6 nearly perpendicular to the bc plane). The plasmon is given for light polarised in the direction in which the crystal conducts best. With the transitions between bands, the lowest plasmon lies at 9.66 eV, where that polarisation's ε₁ rises through zero and ε₂, with the free electrons' part, is 1.8.", "For light polarised in the direction in which the crystal conducts best, the ε₂ of the transitions between bands is already over 1 at 0.3 eV, the lowest energy that is looked at, so no onset is given. A clear window, in which it stays under 1 just above the plasmon, is looked for only where the plasmon lies under 5 eV.", "At 633 nm, by axis, ε is −20 + 11i at 6° from c, −13 + 15i along b and −2.8 + 25i nearly perpendicular to the bc plane. Depending on the polarisation, the reflectance runs from 60 to 82%, a contrast of 23 points by the unrounded values.", "The absorption of a small sphere of it in water has no strong, clear peak between 0.5 and 5 eV, but rises to 108 μm² per μm³ by 5 eV. The sphere's plasmon needs ε₁ near −3.5 and a small ε₂.", "From 1.23 eV to 1.89 eV, ε₁ is negative for one polarisation and positive for another, and that is the widest of several such stretches. But to count as hyperbolic it has to be larger in size than ε₂ in both, and no such range is 0.05 eV wide. Within that stretch it comes nearest at 1.72 eV, where ε is −26 + 15i at 5° from c and 3.1 + 22i nearly perpendicular to the bc plane.", "The remaining notes are on the crystal's structure and ground state.", "Learned potentials relaxed some other structures of this formula and put them higher, and DFT didn't calculate them, so one may still be lower."]}, "run_times": {"this_property": ["r²SCAN single point with independent-particle optics (10 atoms, 400 k-points, 200-point k-mesh for the optics, 132 bands, k·p interpolation between the k-points): 53 s on 16 vCPUs (Intel Xeon)."]}}